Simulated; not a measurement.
{"formula": "CaCrP4O12", "space_group": "C2/c", "property": "orbital make-up of the electronic states", "method": {"name": "r²SCAN+U (U = 1 eV on Cr), with Löwdin's projections of the states", "program": "our DFT code", "known_error": "In our tests on eleven compounds of Cr to Ni, VASP's U, which acts on other orbitals than our DFT code's, gave the d states 1 to 9 points more of the valence edge, in one made the lowest empty state another band's, and moved the d states' centre up by up to 0.4 eV and the anion's p down by up to 0.6 in the five where those were compared, while another choice of orbitals often changes a share by 10 to 60% of itself."}, "notes": ["Our DFT code projects the states on free atoms' orbitals, made orthogonal by Löwdin's method, and our own script averages over energy, so counts and shares are approximate.", "A shell's centre is the mean energy of the middle 80% of its filled states, over all its element's atoms, and its marks are the means around their 10% and 90% points. Its count includes its share of the bonds, so a formally empty shell has one too.", "Energies are from the valence-band top, and states are counted down to −12 eV. A shell may have gaps between its marks, so its centre is a mean and needn't be a level. Weight in a distant band can pull a mark far out, and the centre too.", "The U lowers the filled states of the shell that it acts on and raises the empty ones, so these figures depend on its size.", "The shares of the highest filled and the lowest empty state are means over any states that are degenerate with them. Those within 0.3 eV can differ, since a flatter band nearby can outweigh that state.", "The rest of the states lies in shells that aren't named, such as most elements' outer s, or in no orbital, as between the atoms. Most metals' empty p shells aren't projected on, so their neighbours' counts and shares take in part of that weight.", "The empty d shell of Ca is projected on for the shares, and not for the counts.", "The d shell of Ca is wide enough to take in part of the neighbours' states, so its weight in the filled states can be too high.", "The remaining notes are on the crystal's structure and ground state.", "In our tests on oxides, the gap in r²SCAN with a U missed measured ones by 0.5 eV on average, and was about as often too wide as too narrow.", "r²SCAN+U can choose the wrong magnetic order, or give one to a crystal that really has none."], "caution": "Some of these results are doubtful; see the notes after them.", "values": {"filled_shells": {"Cr 3d": {"electrons_per_atom": 4.3, "centre_eV": -1.89, "lower_mark_eV": -6.4, "upper_mark_eV": -0.1}, "P 3p": {"electrons_per_atom": 0.9, "centre_eV": -7.96, "lower_mark_eV": -11.0, "upper_mark_eV": -4.8}, "O 2p": {"electrons_per_atom": 4.8, "centre_eV": -5.88, "lower_mark_eV": -8.9, "upper_mark_eV": -3.8}}, "shares_within_0.3_eV_of_the_valence_band_top_percent": {"Cr 3d": 78, "O 2p": 13, "P 3p": 1, "the rest": 7}, "shares_within_0.3_eV_of_the_conduction_band_bottom_percent": {"Cr 3d": 76, "O 2p": 9, "P 3p": 2, "the rest": 13}, "shares_of_the_highest_filled_state_percent": {"Cr 3d": 76, "O 2p": 16, "P 3p": 1, "the rest": 7}, "shares_of_the_lowest_empty_state_percent": {"Cr 3d": 76, "O 2p": 9, "P 3p": 2, "the rest": 14}, "other_spins_edge_below_the_valence_band_top_eV": 3.44, "other_spins_edge_above_the_conduction_band_bottom_eV": 1.04, "top_and_bottom_have_opposite_spins": false}, "structure": {"cell": {"a": 12.284, "b": 8.785, "c": 10.228, "beta": 120.21}, "sites": [["Ca", "4e", 0, 0.5432, 0.25], ["Cr", "4c", 0.25, 0.25, 0], ["P", "8f", 0.0037, 0.2233, 0.4735], ["P", "8f", 0.1897, 0.0074, 0.7057], ["O", "8f", 0.0391, 0.3594, 0.4198], ["O", "8f", 0.0592, 0.2462, 0.9333], ["O", "8f", 0.082, 0.116, 0.1684], ["O", "8f", 0.1266, 0.1218, 0.5654], ["O", "8f", 0.2053, 0.4315, 0.8027], ["O", "8f", 0.2171, 0.0849, 0.8473]], "relaxed_in": "r²SCAN+U (U = 1 eV on Cr)", "starting_structure": "a calculated one from the Materials Project"}, "ground_state": {"method": "r²SCAN+U", "program": "our DFT code", "energy_above_hull_meV_per_atom": 35, "magnetic_order": "ferromagnetic", "kind_of_order_is_decided_in_this_method": false}, "notes_on_the_results": {"notes": ["What a shell has below the lowest energy that is counted, as in the 2s bands of N, O and F, is left out, so its count can be short. That limit may run through a band here, so the marks and centres of P 3p may depend on it.", "The remaining notes are on the crystal's structure and ground state.", "The magnetic order is undecided, since the lowest states are too close to rank with confidence.", "The electrons with a U may settle in several states, and this is the lowest that a search found in this cell."]}, "run_times": {"this_property": ["Our DFT code, r²SCAN+U single point with density of states, 2 runs (36 atoms, 4×4×4 k-mesh, 9×9×9 k-mesh for the density of states, spin-polarised): 3.4 to 3.6 min each on 16 vCPUs (AMD EPYC).", "Of these, the runs added for the analysis of the shells (methods run: r²SCAN+U) used 55 vCPU-minutes.", "Of these, the runs added for the analysis of the band edges (methods run: r²SCAN+U) used 57 vCPU-minutes.", "A calculation may also rest on runs that weren't added for it."]}}